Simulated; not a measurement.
{"material": "amorphous SiO₂/largely crystalline HfO₂ with an oxide layer of 50% Ba and 50% Nb", "family": "dipole layers between amorphous silica and largely crystalline hafnia", "design": {"dopant": "Ba", "codopant": "Nb", "share": 50}, "added_cations_1e14_per_cm2": {"Ba": 3.63, "Nb": 3.63}, "method": "Learned potentials made this structure. NEP89 quenched the two films, and PET-MAD relaxed them, and then, with every mass set to 25 u, melted the middle of the stack at 5000 K, held it at 3200 K for 4.5 ps, cooled it to 1400 K in 9 ps and then to 100 K, and relaxed it. r²SCAN at 500 eV (PAW, Γ point, dipole correction) then relaxed it for up to 12 steps, towards 0.12 eV/Å. Atoms tagged 0 stayed where the potentials put them, and those tagged 2 moved as one body. The undoped stacks' and crystalline oxides' values were calculated beforehand in the DFT code, with the same PAW files. A threshold shift is the vacuum step of a blank, which is the same stack with a layer of HfO₂, less this stack's.", "check_against_measurements": "This method missed its check: for six elements, differences between mean shifts were 0.32 V off, where 0.25 was allowed and predicting no change gives 0.44. That supports a large change's direction, and not its size. The other quantities are unchecked. No measured shift was compared for Ba. No measured shift was compared for Nb.", "limits": "There is no silicon channel, gate metal or fixed charge, and the layer was put at the interface by hand. The potentials have no explicit long-range electrostatics. PET-MAD's energies favour large dipoles more than r²SCAN's do, so it probably exaggerates differences between layers. The slab's free faces can set its gap. The melt's height is fixed by an assumed volume for each oxide, which the added thickness mostly repeats.", "note": "This is one small glass. Its step scatters from glass to glass by 0.6 to 1.2 V, depending on the layer, so only the mean of many is a prediction. A state's shares are as the DFT code divides it among the atoms, and another division would give other shares.", "zero_of_the_shifts": "The blank only adds HfO₂ to HfO₂, which should shift nothing, yet its vacuum step lies 0.26 ± 0.05 V from that of the stack with no layer, for an unknown cause. So the zero of these shifts is unsure by about that much, and those from the blank were mostly more negative than the measured ones.", "threshold_shift_of_all_cells_V": {"mean": -0.804, "standard_error": 0.074, "cells": 128, "mean_from_the_stack_with_no_layer": -0.539}, "r2SCAN": {"vacuum_step_hafnia_less_silica_eV": -1.253, "slab_gap_eV": 2.308, "highest_filled_state_shares": {"O": 0.95, "Si": 0.02, "Hf": 0.0, "Ba": 0.03, "Nb": 0.0}, "lowest_empty_state_shares": {"O": 0.29, "Si": 0.0, "Hf": 0.05, "Ba": 0.0, "Nb": 0.65}, "threshold_shift_V": -0.116, "largest_force_left_eV_per_angstrom": 0.068, "dopants": {"Ba": {"effective_coordination_number": 4.27, "oxygen_bond_angstrom": 2.645, "share_of_its_oxygens_on_Si": 0.76, "share_of_its_oxygens_on_Hf": 0.12}, "Nb": {"effective_coordination_number": 4.93, "oxygen_bond_angstrom": 1.952, "share_of_its_oxygens_on_Si": 0.26, "share_of_its_oxygens_on_Hf": 0.7}}, "Si_O_Si_bridges": 40, "oxygens_on_one_Si": 16, "O_O_bonds": 0}, "structure_from_the_learned_potentials": {"cell_angstrom": [10.5, 10.5, 30.0], "elements": "O O Si O O O O Si Si O O Si O O O Si O O Si Si Si O O Si O O O Si O O Si Si O O O O O Si Si O O O Si Si O O Si O O Si O O O O O O O O O Si O Si Si O O O O Si Si O O Si Hf O O O Hf Hf O O O Hf O Hf O Hf Hf O O Hf Hf O O O O Hf O O O O Hf Hf O Hf Hf O O O O O O O O O Hf Hf Hf Hf O O O O O Hf O O Hf O O O O Hf O O O Hf Hf O O O Hf O O O O Ba O Ba O O O Nb Nb Ba O Nb O O O O Nb Ba O O O O", "tags": "1000101110101100011011011111001100111011010100010001010111100101000010001122121211112122222221222112121221121122111212221221111111121222112212211111111111111111111111", "positions_angstrom": [[9.852, 3.613, 10.981], [0.514, 7.755, 8.159], [7.578, 5.099, 6.198], [5.448, 2.96, 7.552], [1.646, 8.747, 11.76], [6.96, 9.418, 5.98], [1.861, 5.35, 16.854], [9.09, 5.041, 10.869], [3.194, 0.196, 9.686], [1.35, 4.02, 5.613], [4.727, 8.019, 11.921], [0.034, 3.964, 6.598], [2.164, 0.7, 10.865], [6.19, 10.107, 12.568], [3.249, 5.728, 5.843], [6.077, 6.374, 8.451], [7.47, 6.648, 5.624], [9.643, 6.09, 9.719], [1.957, 10.21, 12.206], [3.808, 7.034, 6.608], [6.409, 3.419, 10.62], [7.498, 4.622, 10.552], [5.039, 7.69, 5.779], [10.182, 10.023, 14.017], [7.239, 4.37, 16.605], [9.654, 0.381, 15.293], [7.24, 2.124, 10.055], [5.992, 7.037, 11.571], [6.71, 7.757, 7.884], [0.316, 5.029, 7.789], [7.849, 0.764, 9.43], [4.729, 9.634, 11.948], [4.504, 6.445, 7.982], [2.979, 3.756, 7.684], [0.756, 0.373, 13.104], [4.506, 10.083, 10.403], [8.603, 4.386, 18.789], [4.164, 3.02, 8.509], [8.612, 3.804, 17.234], [0.502, 8.732, 14.641], [4.05, 3.232, 5.361], [1.75, 5.909, 9.795], [5.555, 2.891, 5.945], [1.672, 8.972, 15.84], [9.461, 0.794, 8.792], [3.743, 1.508, 8.917], [9.966, 0.881, 7.262], [7.987, 10.181, 10.623], [0.534, 10.145, 6.949], [2.902, 4.169, 6.093], [2.411, 9.718, 8.689], [5.942, 6.535, 10.045], [6.595, 4.036, 5.433], [5.953, 3.248, 12.164], [0.008, 2.388, 6.985], [8.855, 9.679, 13.105], [7.343, 7.908, 11.812], [5.803, 5.871, 12.668], [0.823, 9.268, 17.24], [0.559, 6.25, 8.8], [9.084, 4.483, 6.032], [7.649, 9.475, 12.038], [1.488, 8.949, 7.603], [4.93, 3.671, 9.817], [8.576, 0.774, 6.452], [6.12, 1.372, 5.77], [6.996, 5.216, 7.733], [7.029, 0.372, 6.706], [3.138, 6.095, 16.026], [2.605, 8.134, 6.717], [6.599, 0.377, 8.331], [6.583, 7.89, 6.26], [6.825, 1.799, 18.931], [2.938, 7.465, 18.982], [6.477, 5.532, 24.631], [1.558, 0.284, 22.825], [4.414, 3.734, 20.508], [2.669, 9.031, 23.107], [8.211, 2.032, 20.697], [9.335, 3.782, 22.627], [0.916, 1.889, 17.213], [1.726, 5.545, 19.219], [3.244, 3.07, 16.3], [9.687, 3.814, 20.502], [4.035, 2.034, 24.596], [1.719, 2.041, 19.339], [0.083, 0.28, 24.212], [4.088, 0.285, 22.631], [9.284, 2.034, 24.587], [2.672, 2.034, 23.116], [7.919, 5.531, 23.104], [9.282, 5.536, 24.583], [6.479, 9.027, 24.632], [2.919, 5.563, 20.894], [1.226, 2.032, 24.639], [5.334, 0.278, 24.216], [4.086, 3.781, 22.632], [0.298, 9.028, 20.73], [0.64, 3.807, 19.004], [6.804, 3.779, 22.824], [4.324, 7.27, 20.497], [5.332, 7.279, 24.21], [1.086, 3.432, 14.412], [5.333, 3.78, 24.217], [7.921, 2.031, 23.109], [5.466, 5.517, 20.803], [2.882, 9.012, 20.958], [1.555, 3.782, 22.826], [9.875, 4.084, 16.306], [5.441, 8.936, 20.687], [9.333, 7.28, 22.62], [6.805, 0.28, 22.822], [8.226, 7.305, 19.028], [2.919, 0.162, 19.028], [5.199, 3.785, 16.731], [0.08, 3.782, 24.215], [9.931, 0.528, 17.269], [2.669, 5.533, 23.11], [1.225, 5.534, 24.633], [9.337, 0.285, 22.625], [8.242, 9.078, 20.957], [4.083, 7.279, 22.626], [6.478, 2.028, 24.636], [4.353, 0.199, 20.501], [8.565, 2.175, 17.562], [0.252, 2.065, 20.778], [9.476, 0.284, 20.546], [5.787, 1.929, 17.231], [5.456, 1.982, 20.547], [6.682, 8.991, 17.198], [2.968, 2.005, 20.981], [0.08, 7.281, 24.207], [8.423, 10.482, 18.743], [1.552, 7.282, 22.815], [4.035, 9.03, 24.582], [7.919, 9.03, 23.102], [6.944, 5.61, 19.387], [5.739, 7.188, 18.946], [6.803, 7.281, 22.814], [1.227, 9.028, 24.632], [9.59, 7.308, 20.513], [9.284, 9.032, 24.577], [4.034, 5.534, 24.587], [0.239, 5.555, 20.725], [8.192, 5.523, 20.994], [4.891, 0.175, 15.61], [0.548, 7.303, 19.011], [1.604, 3.334, 10.369], [2.571, 10.224, 15.548], [3.531, 10.27, 12.851], [5.932, 3.863, 18.917], [1.432, 3.486, 16.142], [4.681, 4.429, 13.255], [1.399, 6.474, 12.472], [3.399, 5.589, 14.491], [6.86, 8.849, 18.931], [0.447, 0.298, 19.103], [5.342, 3.481, 14.744], [9.28, 5.669, 12.354], [3.104, 3.724, 19.015], [1.634, 8.974, 19.314], [8.945, 3.613, 13.719], [5.842, 0.085, 19.05], [4.434, 5.687, 16.892], [3.225, 4.083, 12.282], [2.613, 7.636, 15.931]]}, "structure_after_r2SCAN": {"cell_angstrom": [10.5, 10.5, 30.0], "elements": "O O Si O O O O Si Si O O Si O O O Si O O Si Si Si O O Si O O O Si O O Si Si O O O O O Si Si O O O Si Si O O Si O O Si O O O O O O O O O Si O Si Si O O O O Si Si O O Si Hf O O O Hf Hf O O O Hf O Hf O Hf Hf O O Hf Hf O O O O Hf O O O O Hf Hf O Hf Hf O O O O O O O O O Hf Hf Hf Hf O O O O O Hf O O Hf O O O O Hf O O O Hf Hf O O O Hf O O O O Ba O Ba O O O Nb Nb Ba O Nb O O O O Nb Ba O O O O", "tags": "1000101110101100011011011111001100111011010100010001010111100101000010001122121211112122222221222112121221121122111212221221111111121222112212211111111111111111111111", "positions_angstrom": [[9.811, 3.676, 10.984], [0.514, 7.755, 8.159], [7.578, 5.099, 6.198], [5.448, 2.96, 7.552], [1.65, 8.723, 11.692], [6.96, 9.418, 5.98], [1.654, 5.309, 16.65], [9.048, 5.094, 10.831], [3.199, 0.193, 9.674], [1.35, 4.02, 5.613], [4.679, 7.982, 11.915], [0.034, 3.964, 6.598], [2.169, 0.699, 10.842], [6.164, 10.067, 12.51], [3.249, 5.728, 5.843], [6.077, 6.374, 8.451], [7.47, 6.648, 5.624], [9.624, 6.116, 9.679], [1.942, 10.18, 12.155], [3.808, 7.034, 6.608], [6.412, 3.416, 10.577], [7.475, 4.64, 10.498], [5.039, 7.69, 5.779], [10.128, 9.97, 13.884], [7.001, 4.246, 16.324], [9.51, 0.319, 15.119], [7.269, 2.13, 10.031], [5.932, 6.988, 11.564], [6.71, 7.757, 7.884], [0.316, 5.029, 7.789], [7.847, 0.76, 9.409], [4.703, 9.592, 11.898], [4.504, 6.445, 7.982], [2.979, 3.756, 7.684], [0.728, 0.337, 13.032], [4.508, 10.046, 10.358], [8.3, 4.329, 18.564], [4.164, 3.02, 8.509], [8.36, 3.738, 17.021], [0.401, 8.662, 14.51], [4.05, 3.232, 5.361], [1.739, 5.888, 9.793], [5.555, 2.891, 5.945], [1.567, 8.91, 15.696], [9.461, 0.794, 8.792], [3.743, 1.508, 8.917], [9.966, 0.881, 7.262], [7.948, 10.137, 10.556], [0.534, 10.145, 6.949], [2.902, 4.169, 6.093], [2.411, 9.718, 8.689], [5.891, 6.504, 10.037], [6.595, 4.036, 5.433], [5.961, 3.219, 12.113], [0.008, 2.388, 6.985], [8.837, 9.599, 12.967], [7.286, 7.857, 11.763], [5.738, 5.814, 12.646], [0.684, 9.186, 17.08], [0.559, 6.25, 8.8], [9.084, 4.483, 6.032], [7.604, 9.42, 11.954], [1.488, 8.949, 7.603], [4.941, 3.681, 9.793], [8.576, 0.774, 6.452], [6.12, 1.372, 5.77], [6.996, 5.216, 7.733], [7.029, 0.372, 6.706], [2.981, 6.02, 15.872], [2.605, 8.134, 6.717], [6.599, 0.377, 8.331], [6.583, 7.89, 6.26], [6.557, 1.713, 18.732], [2.632, 7.388, 18.744], [6.156, 5.455, 24.391], [1.237, 0.207, 22.585], [4.114, 3.658, 20.274], [2.348, 8.954, 22.867], [7.912, 1.966, 20.48], [9.014, 3.706, 22.386], [0.668, 1.831, 17.002], [1.408, 5.478, 18.992], [2.989, 3.009, 16.097], [9.385, 3.74, 20.27], [3.714, 1.957, 24.355], [1.431, 1.969, 19.114], [-0.238, 0.204, 23.972], [3.767, 0.208, 22.391], [8.963, 1.957, 24.346], [2.351, 1.957, 22.876], [7.598, 5.454, 22.863], [8.961, 5.46, 24.342], [6.158, 8.95, 24.391], [2.61, 5.485, 20.652], [0.905, 1.955, 24.399], [5.013, 0.201, 23.976], [3.765, 3.704, 22.392], [-0.017, 8.951, 20.494], [0.34, 3.737, 18.776], [6.484, 3.702, 22.584], [4.008, 7.19, 20.263], [5.011, 7.202, 23.969], [0.846, 3.442, 14.214], [5.012, 3.703, 23.977], [7.6, 1.954, 22.868], [5.16, 5.44, 20.565], [2.573, 8.929, 20.722], [1.234, 3.705, 22.585], [9.653, 4.058, 16.151], [5.129, 8.855, 20.462], [9.012, 7.204, 22.38], [6.484, 0.203, 22.581], [7.916, 7.226, 18.791], [2.626, 0.094, 18.82], [4.927, 3.652, 16.536], [-0.241, 3.705, 23.974], [9.681, 0.494, 17.078], [2.348, 5.457, 22.869], [0.904, 5.457, 24.393], [9.016, 0.209, 22.384], [7.924, 9.002, 20.71], [3.762, 7.202, 22.385], [6.157, 1.951, 24.395], [4.05, 0.133, 20.273], [8.34, 2.112, 17.355], [-0.046, 1.995, 20.548], [9.179, 0.21, 20.318], [5.567, 1.817, 17.014], [5.161, 1.914, 20.32], [6.395, 8.932, 16.997], [2.674, 1.932, 20.752], [-0.241, 7.204, 23.966], [8.137, 10.428, 18.525], [1.231, 7.205, 22.574], [3.714, 8.953, 24.341], [7.598, 8.954, 22.861], [6.628, 5.542, 19.152], [5.423, 7.122, 18.722], [6.482, 7.204, 22.574], [0.906, 8.952, 24.391], [9.275, 7.221, 20.272], [8.963, 8.955, 24.336], [3.713, 5.457, 24.346], [-0.072, 5.48, 20.504], [7.874, 5.453, 20.755], [4.805, 0.052, 15.359], [0.226, 7.216, 18.78], [1.486, 3.266, 10.249], [2.453, 10.165, 15.41], [3.516, 10.248, 12.798], [5.649, 3.775, 18.682], [1.181, 3.448, 15.939], [4.565, 4.349, 13.136], [1.317, 6.433, 12.411], [3.284, 5.508, 14.341], [6.54, 8.768, 18.734], [0.16, 0.23, 18.891], [5.108, 3.274, 14.568], [9.182, 5.756, 12.299], [2.815, 3.633, 18.781], [1.33, 8.896, 19.087], [8.609, 3.75, 13.628], [5.559, 0.015, 18.859], [4.251, 5.581, 16.755], [3.172, 3.986, 12.104], [2.503, 7.57, 15.76]]}, "run_times": ["melt and quench of 2 cells with the learned potential PET-MAD, 64 runs (166 atoms): 2,887 to 5,037 s each on 4 vCPUs (AMD EPYC, Intel Xeon).", "r²SCAN relaxation, 128 runs (166 atoms): 111 to 1,310 s each on 16 vCPUs (AMD EPYC, Intel Xeon).", "HSE06 single point, 4 runs (166 atoms): 377 to 458 s each on 16 vCPUs (AMD EPYC)."]}